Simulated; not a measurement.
{"formula": "CoPaUS4", "space_group": "P-1", "property": "effective masses", "method": {"name": "r²SCAN without spin–orbit coupling or phonons, as the bare bands' conductivity masses, averaged over each edge's carriers at 300 K", "program": "The DFT code and BoltzTraP2 26.3.1"}, "notes": ["A carrier's mass is the harmonic mean over directions.", "The distance to the next band is the least at one k-point, among the states within 0.1 eV of the edge.", "The moments are held in their order, which a real crystal may have lost at 300 K. Another order, even of nearly the same energy, can halve or double a heavy mass.", "In reality an actinide's 5f bands are much changed by spin–orbit coupling and by correlation, which are left out, so the figures for any edge that is made of them are only a rough guide.", "The remaining notes are on the crystal's structure and ground state.", "Few compounds of Pa have been made, so a missing competing phase is likelier than usual.", "A partly filled 5f shell has several states in r²SCAN, and a calculation can end in one that is up to 0.1 eV per atom above the lowest, with another gap and another ranking of the magnetic orders. An order of the 5f electrons can distort a crystal far more here than it really does: in our tests it strained a cubic one by 3.5%.", "The ground state's moments on protactinium and uranium are the spins alone, without the orbital moments that spin–orbit coupling brings. The real moments on protactinium and uranium, and their order, may be quite different, or they may vanish.", "r²SCAN puts the filled 5f levels of protactinium and uranium too high and the empty ones too low, so the real gap may be much wider than r²SCAN's.", "r²SCAN can choose the wrong magnetic order, or give one to a crystal that really has none.", "r²SCAN puts the magnetic metals Cr, Fe and Co too low in energy beside many of their compounds, so this crystal's energy above the hull may be too high."], "caution": "Some of these results are doubtful; see the notes after them.", "structure": {"cell": {"a": 6.505, "b": 6.583, "c": 7.429, "alpha": 73.61, "beta": 89.79, "gamma": 78.53}, "sites": [["Co", "2i", 0.2475, 0.2586, 0.189], ["Pa", "2i", 0.3119, 0.7803, 0.0538], ["U", "2i", 0.3055, 0.7748, 0.559], ["S", "2i", 0.0218, 0.0277, 0.2333], ["S", "2i", 0.2732, 0.4699, 0.3743], ["S", "2i", 0.2775, 0.4602, 0.89], ["S", "2i", 0.4709, 0.0245, 0.7448]], "relaxed_in": "r²SCAN", "starting_structure": "a calculated one from the Alexandria database"}, "values": {"electron_mass_mₑ": 7.7, "electron_masses_by_direction_mₑ": {"at 7° from [110]": 4.5, "at 15° from [1−10]": 11, "at 14° from c": 14}, "electron_density_of_states_mass_mₑ": 7.7, "effective_density_of_conduction_states_at_300_K_per_cm3": 5.4e+20, "distance_to_the_next_conduction_band_of_its_spin_eV": 0.0, "hole_mass_mₑ": 2.8, "hole_masses_by_direction_mₑ": {"at 9° from [11−1]": 2.0, "at 8° from [011]": 2.7, "at 23° from [1−10]": 5.0}, "hole_density_of_states_mass_mₑ": 2.3, "effective_density_of_valence_states_at_300_K_per_cm3": 8.7e+19, "distance_to_the_next_valence_band_of_its_spin_eV": 0.11}, "ground_state": {"method": "r²SCAN", "program": "dft", "energy_above_hull_meV_per_atom": 88, "magnetic_order": "antiferromagnetic"}, "notes_on_the_results": {"notes": ["HSE06 puts a band edge in another valley, so the masses may differ from these.", "The gap of these bands, 0.22 eV, is well under HSE06's, 0.40, so their edges may be other states than the real ones, or have other shapes.", "The real crystal may be a metal, without these band edges.", "The magnetic cell is twice as large as the crystal's primitive cell. That folds the bands, so the next band can be the same one, brought from another wavevector.", "The remaining notes are on the crystal's structure and ground state.", "The crystal's relaxation began in space group P2_1/m with 14 atoms in the primitive cell, and didn't keep that symmetry.", "The ground state's band edges weren't searched for again with spin–orbit coupling, so its gap with that may be too wide."], "on_the_method": {"known_error": "We have no test on magnets or on bands as narrow as its electrons', whose masses depend strongly on the functional, and whose real carriers often hop as small polarons."}}, "run_times": {"this_property": ["r²SCAN single point with band energies, 6 runs (28 atoms, 168 k-points, spin-polarised): from 1.9 min (bands at 51 k-points) to 8.7 min (bands at 320 k-points) on 16 vCPUs, summing to 30 min.", "BoltzTraP2, band interpolation and Boltzmann transport (28 atoms, 30 bands, 381 irreducible k-points): 8 s on 4 vCPUs (AMD EPYC).", "Together these used 8.1 vCPU-hours."]}}